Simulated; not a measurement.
{"formula": "Rb2Se", "space_group": "Fm-3m", "property": "band gap", "method": {"name": "HSE06, without phonons or spin–orbit coupling, but for the values that name the coupling", "program": "dft", "known_error": "In our tests on 150 semiconductors to which it gave 1 to 4 eV, HSE06 missed the measured gap by 0.3 eV on average, and was up to about 1 eV too narrow in ionic ones."}, "notes": ["In our tests on 16 gaps under 4 eV, HSE06 with the coupling was 0.2 eV narrower than measured on average, and it can be 1 eV narrower in an ionic crystal."], "structure": {"cell": {"a": 7.98}, "sites": [["Rb", "8c", 0.25, 0.25, 0.25], ["Se", "4a", 0, 0, 0]], "relaxed_in": "r²SCAN+rVV10", "starting_structure": "a measured one from the Crystallography Open Database"}, "values": {"band_gap_eV": 2.72, "gap_type": "indirect", "valence_top_at": "X", "conduction_bottom_at": "Γ", "least_direct_gap_eV": 3.07, "least_direct_gap_at": "Γ", "band_gap_with_spin_orbit_eV": 2.64}, "ground_state": {"method": "r²SCAN+rVV10", "program": "dft", "energy_above_hull_meV_per_atom": 0, "band_gap_eV": 2.12, "magnetic_order": "none"}, "notes_on_the_results": {"notes": ["The gap with spin–orbit coupling is HSE06's, less the 0.08 eV that the coupling takes from the gap in r²SCAN on this structure."]}, "run_times": {"this_property": ["HSE06 single point (3 atoms, 4×4×4 k-mesh): 6 s on 16 vCPUs (AMD EPYC).", "r²SCAN single point, 2 runs (3 atoms): 2 s (4×4×4 k-mesh) and 5 s (7×7×7 k-mesh) on 4 vCPUs (AMD EPYC).", "r²SCAN single point with band energies, 2 runs (3 atoms, 4×4×4 k-mesh): 4 s (bands at 33 k-points) and 4 s (bands at 6 k-points) on 4 vCPUs (AMD EPYC).", "r²SCAN+SOC single point with band energies (3 atoms, 4×4×4 k-mesh, with a search for the band edges over many further k-points): 6 s on 4 vCPUs (AMD EPYC).", "Together these used 3.0 vCPU-minutes.", "Of these, the runs added for a study of the band edges with spin–orbit coupling (methods run: r²SCAN, r²SCAN+SOC) used 84 vCPU-seconds.", "A calculation may also rest on runs that weren't added for it."]}}